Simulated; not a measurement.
{"formula": "C12H14N2O6P2Zn", "space_group": "P-1", "property": "band gap under pressure", "method": {"name": "r²SCAN+rVV10, from cells of slightly less and more volume with the shape and atoms relaxed, at 0 K", "program": "dft", "known_error": "In our tests of r²SCAN on nine mostly stiff crystals without moments, the gap's dE/d ln V was on average 1.0 eV from the measured one and its dE/dP 7 meV per GPa, though a soft crystal's error per GPa can be many times that."}, "notes": ["Its molecules, chains or layers are only weakly bound to one another, so the modulus, and any slope per GPa, is rough.", "The remaining notes are on the crystal's structure and ground state.", "The gap in r²SCAN+rVV10 is typically 20 to 30% too narrow, by our tests."], "caution": "Some of these results are doubtful; see the notes after them.", "structure": {"cell": {"a": 5.486, "b": 10.639, "c": 12.299, "alpha": 97.1, "beta": 90.41, "gamma": 103.28}, "sites": [["N", "2i", 0.0223, 0.016, 0.328], ["N", "2i", 0.4047, 0.076, 0.202], ["H", "2i", -0.0185, 0.395, 0.9324], ["H", "2i", 0.0845, 0.7078, 0.2674], ["H", "2i", 0.0974, 0.9264, 0.9523], ["H", "2i", 0.1038, 0.5323, 0.761], ["H", "2i", 0.1594, 0.5962, 0.4298], ["H", "2i", 0.2399, 0.9199, 0.5775], ["H", "2i", 0.2536, 0.4642, 0.4761], ["H", "2i", 0.2302, 0.166, 0.9338], ["H", "2i", 0.2755, 0.3313, 0.6111], ["H", "2i", 0.3483, 0.7794, 0.8638], ["H", "2i", 0.3985, 0.7568, 0.1744], ["H", "2i", 0.3892, 0.4998, 0.8841], ["H", "2i", 0.4427, 0.1437, 0.5294], ["H", "2i", 0.4289, 0.6303, 0.9901], ["Zn", "2i", 0.1992, 0.2034, 0.2892], ["C", "2i", 0.0111, 0.7885, 0.3045], ["C", "2i", 0.1157, 0.9154, 0.2842], ["C", "2i", 0.1378, 0.5345, 0.4958], ["C", "2i", 0.1747, 0.0059, 0.6083], ["C", "2i", 0.1918, 0.2335, 0.6279], ["C", "2i", 0.2591, 0.9661, 0.907], ["C", "2i", 0.2869, 0.1291, 0.5836], ["C", "2i", 0.3325, 0.9494, 0.214], ["C", "2i", 0.3337, 0.0976, 0.8962], ["C", "2i", 0.3971, 0.8827, 0.8569], ["C", "2i", 0.4589, 0.8589, 0.1647], ["C", "2i", 0.4968, 0.4532, 0.0425], ["P", "2i", 0.187, 0.3921, 0.0877], ["P", "2i", 0.2565, 0.6387, 0.6203], ["O", "2i", 0.0201, 0.3306, 0.9793], ["O", "2i", 0.0893, 0.7317, 0.6462], ["O", "2i", 0.0926, 0.5062, 0.1452], ["O", "2i", 0.1857, 0.2808, 0.1516], ["O", "2i", 0.2494, 0.5452, 0.7114], ["O", "2i", 0.47, 0.299, 0.3948]], "relaxed_in": "r²SCAN+rVV10", "starting_structure": "a measured one from the Crystallography Open Database"}, "values": {"gap_slope_with_pressure_meV_per_GPa": -21.5, "gap_slope_with_log_volume_eV": 0.47, "least_direct_gap_slope_with_log_volume_eV": -0.01, "hydrostatic_bulk_modulus_GPa": 21.7}, "ground_state": {"method": "r²SCAN+rVV10", "program": "dft", "energy_above_hull_meV_per_atom": 140, "band_gap_eV": 3.13, "magnetic_order": "none"}, "notes_on_the_results": {"notes": ["With 2% less and more volume (steps of 0.02 in ln V), and the shape and atoms relaxed, the pressure changes by +0.47 and −0.40 GPa, which is a bulk modulus of 21.7 GPa. Each 1% of volume changes a by 0.26%, b by 0.15% and c by 0.53%, and the angles too.", "The r²SCAN+rVV10 gap changes by −11 meV when squeezed and by +8 meV when stretched, so dE/d ln V is 0.47 eV and dE/dP is −21.5 meV per GPa.", "The least direct gap changes by −2 meV when squeezed and by −2 meV when stretched, so its dE/d ln V is −0.01 eV and its dE/dP is 0.3 meV per GPa. The two sides differ, so that slope is rough.", "A slope of under 1 eV in the volume is within the method's error, so even its sign is unsure."]}, "run_times": {"this_property": ["r²SCAN+rVV10 relaxation in a fixed cell, 9 runs (74 atoms, 60 k-points): from 51 s (6 steps) to 2.9 min (9 steps) on 16 vCPUs, summing to 14 min.", "r²SCAN+rVV10 single point with band energies, 3 runs (74 atoms, 16 k-points): from 21 s (bands at 44 k-points) to 27 s (bands at 58 k-points) on 16 vCPUs, summing to 72 s.", "Together these used 4.2 vCPU-hours."]}}